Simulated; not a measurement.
{"formula": "Pt2InGa3", "space_group": "Pmc2_1", "property": "optical response and colour of a metal", "method": {"name": "r²SCAN", "program": "dft", "known_error": "In our tests on 21 metals, its reflectance near 633 nm missed the measured one by 4 percentage points in the median, but by 19 to 28 in copper, TiN and AuAl₂, and in an earlier test by 38 in VN."}, "notes": ["The spectrum is that of independent particles, without local fields or spin–orbit coupling. The free electrons' damping isn't calculated, but taken as 0.1 eV. The transitions between bands are smeared by 0.1 eV, and their lifetimes, which would smooth peaks and dips, are left out.", "A reflectance is a flat surface's at normal incidence, and the colour is that of its mirror reflection in daylight. They and ε are means over polarisations. The film is free-standing and has that mean ε, and the sunlight is AM1.5G. The sphere is far smaller than the wavelength, and a value for a range is a mean over photon energy.", "The lowest plasmon is taken as the first energy at which ε₁ rises through zero with an ε₂ under 2, or under 5 if that zero is sharp. The strongest peak of energy loss can lie far higher. Over 8 eV ε₁ often grazes zero, so the plasmon can be many eV wide, and another zero could have counted. Its energy hasn't been tested against measurement."], "values": {"unscreened_plasma_energy_of_free_electrons_eV": 5.59, "least_unscreened_plasma_energy_over_polarisations_eV": 4.56, "polarisation_of_plasmon_and_onset": "along c", "lowest_plasmon_eV": 14.87, "interband_onset_eV": null, "reflectance_percent": {"450 nm": 56, "550 nm": 59, "633 nm": 61, "650 nm": 62}, "permittivity_at_633_nm": {"ε1": -8.3, "ε2": 18}, "interband_ε2": {"0.5 eV": 98, "0.75 eV": 62, "1 eV": 36, "1.25 eV": 25, "1.5 eV": 23, "2 eV": 17, "3 eV": 14, "5 eV": 8.4}, "plasmonic_quality_−ε1/ε2_at_633_nm": 0.47, "colour_CIELAB": {"L*": 81, "a*": 1, "b*": 3, "C*": 3}, "sunlight_absorbed_by_an_opaque_piece_percent": 32, "daylight_through_a_10_nm_film_percent": 26, "width_of_hyperbolic_range_eV": 0.0, "absorption_of_a_small_sphere_in_water_um2_per_um3": {"400 to 700 nm": 15, "700 to 1350 nm": 4.6}, "mean_interband_ε2_from_800_to_2500_nm": 44}, "structure": {"cell": {"a": 3.76, "b": 8.239, "c": 6.582}, "sites": [["Pt", "2a", 0, 0.0994, 0], ["Pt", "2b", 0.5, 0.39, 0.4797], ["In", "2a", 0, 0.4031, 0.7915], ["Ga", "2a", 0, 0.1913, 0.3804], ["Ga", "2b", 0.5, 0.09, 0.6837], ["Ga", "2b", 0.5, 0.3016, 0.1016]], "relaxed_in": "r²SCAN", "starting_structure": "a calculated one from the Alexandria database"}, "ground_state": {"method": "r²SCAN", "program": "dft", "energy_above_hull_meV_per_atom": 103, "magnetic_order": "none"}, "notes_on_the_results": {"notes": ["The free electrons' plasma energy is 5.59 eV (5.9 along a, 4.6 along b and 6.2 along c). The plasmon is given for light polarised along c, where the crystal conducts best. With the transitions between bands, the lowest plasmon lies at 14.87 eV, where that polarisation's ε₁ rises through zero and ε₂, with the free electrons' part, is 0.86.", "For light polarised along c, the ε₂ of the transitions between bands is already over 1 at 0.3 eV, the lowest energy that is looked at, so no onset is given. A clear window, in which it stays under 1 just above the plasmon, is looked for only where the plasmon lies under 5 eV.", "At 633 nm, by axis, ε is −13 + 17i along a, 3.5 + 14i along b and −15 + 22i along c. Depending on the polarisation, it reflects 69% along a, 44% along b and 70% along c, a contrast of 27 points by the unrounded values.", "The absorption of a small sphere of it in water has no strong, clear peak between 0.5 and 5 eV, but rises to 63 μm² per μm³ by 5 eV. The sphere's plasmon needs ε₁ near −3.5 and a small ε₂.", "From 1.78 eV to 3.10 eV, ε₁ is negative for one polarisation and positive for another, and that is the widest of several such stretches. But to count as hyperbolic it has to be larger in size than ε₂ in both, and no such range is 0.05 eV wide. Within that stretch it comes nearest at 2.10 eV, where ε is −10 + 15i along a, 4.6 + 15i along b and −14 + 19i along c."]}, "run_times": {"this_property": ["r²SCAN single point with independent-particle optics (12 atoms, 280 k-points, 140-point k-mesh for the optics, 171 bands, k·p interpolation between the k-points): 2.2 min on 4 vCPUs (Intel Xeon)."]}}